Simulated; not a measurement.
{"formula": "Ba2MnSi2O7", "space_group": "C2/c", "property": "surface energy and band edges", "of": {"face": "(0 1 0)", "termination": "2 Ba, with 2 O at 1.00 Å beneath it as cut"}, "method": {"name": "r²SCAN+U (U = 1.7 eV on Mn) on a slab, with HSE06 for the band edges that are marked so", "program": "dft", "known_error": "Magnets with a gap are untested, and on ten faces of other crystals ionisation energies were on average 0.8 eV too low in r²SCAN and 0.4 eV off in HSE06, and up to 1.7 and 1.1 too low. No slab in those tests had a U."}, "notes": ["The slab was started in the crystal's magnetic order, and no other was tried at the face.", "The band edges are the crystal's own, and leave out the face's states in the gap.", "The moments are sizes, for each element's outermost atoms, however deep those lie. Each is within a sphere whose radius is about 0.4 of its atom's shortest bond, so a change in that bond at the face changes the value by that alone.", "The cut breaks 17.5 Ba–O (2.72 to 2.81 Å) bonds per nm², for the two new faces together.", "With a U, the d or f electrons at a face may have several states, and no other was sought.", "The slab is bare and stoichiometric. A learned potential (PET-OMat) chose its cut and starting positions, from which r²SCAN+U relaxed it, with its middle held. A reconstruction may have been missed.", "The remaining notes are on the crystal's structure and ground state.", "In our tests on oxides of divalent Mn or Ni, the gap in r²SCAN with a U was mostly too narrow, by up to 1.8 eV.", "r²SCAN+U can choose the wrong magnetic order, or give one to a crystal that really has none."], "caution": "The crystal's structure or ground state is in some doubt; see the notes after the results.", "structure": {"cell": {"a": 8.539, "b": 10.72, "c": 8.626, "beta": 111.48}, "sites": [["Ba", "8f", 0.2255, 0.0419, 0.4739], ["Mn", "4e", 0, 0.7387, 0.25], ["Si", "8f", 0.113, 0.2848, 0.1398], ["O", "4e", 0, 0.3339, 0.25], ["O", "8f", 0.0269, 0.3558, 0.962], ["O", "8f", 0.1113, 0.1348, 0.1329], ["O", "8f", 0.2026, 0.153, 0.7633]], "relaxed_in": "r²SCAN+U (U = 1.7 eV on Mn)", "starting_structure": "a calculated one from the Open Quantum Materials Database", "slab": {"atoms": 72, "thickness_A": 16.1, "surface_cell": {"a": 8.54, "b": 8.63, "gamma": 111.5}}}, "values": {"surface_energy_J_per_m2": 0.8, "ionisation_energy_eV": 3.0, "electron_affinity_eV": -0.71, "ionisation_energy_hse06_eV": 3.62, "electron_affinity_hse06_eV": -1.0, "filled_surface_states_above_valence_top_eV": 0.18, "tensile_surface_stress_averaged_over_directions_N_per_m": -0.1, "outer_atoms_move_out_from_slab_middle_A": {"Ba": -0.37}, "moment_within_spheres_of_topmost_atoms_μB": {"Mn": 4.05}, "their_moment_within_spheres_in_the_crystal_μB": {"Mn": 4.05}}, "ground_state": {"method": "r²SCAN+U", "program": "dft", "energy_above_hull_meV_per_atom": 7, "magnetic_order": "antiferromagnetic"}, "notes_on_the_results": {"notes": ["The slab's lowest empty level lies 1.1 eV below the crystal's conduction band. It isn't counted as a state of the face, since it is bound by under 0.7 eV, if at all, and so probably spreads into the vacuum.", "The remaining notes are on the crystal's structure and ground state.", "The crystal lies 7 meV per atom above another structure of this formula, one from OQMD in space group P-42_1m."]}, "run_times": {"this_property": ["The learned potential PET-OMat, first guess at the structure, which DFT may not use (24 atoms): 8 s on 4 vCPUs (AMD EPYC).", "The learned potential PET-OMat, screening and relaxations of candidate slabs, 4 runs: from 2.4 min (at most 96 atoms, 1 face) to 10 min (at most 96 atoms, 12 faces) on 16 vCPUs (AMD EPYC), summing to 21 min.", "r²SCAN+U relaxation in a fixed cell, 7 runs (spin-polarised, cell with vacuum): from 43 s (48 atoms, 4 k-points, 5 steps) to 5.9 min (72 atoms, 9 k-points, 16 steps) on 16 vCPUs (Intel Xeon), summing to 17 min.", "r²SCAN+U single point, 13 runs (spin-polarised): from 25 s (48 atoms, 4 k-points, cell with vacuum) to 3.3 min (96 atoms, 6 k-points, cell with vacuum) on 16 vCPUs, summing to 15 min.", "r²SCAN+U single point (24 atoms, 3×3×3 k-mesh, spin-polarised): 42 s on 4 vCPUs (Intel Xeon).", "r²SCAN+U single point with band energies, 4 runs (spin-polarised): from 27 s (24 atoms, 3×3×3 k-mesh, bands at 1 k-point) to 3.9 min (72 atoms, 9 k-points, bands at 20 k-points, cell with vacuum) on 16 vCPUs, summing to 9.4 min.", "r²SCAN+U single point with band energies (24 atoms, 18 k-points, bands at 1 k-point, spin-polarised): 49 s on 4 vCPUs (Intel Xeon).", "HSE06 single point with band energies (24 atoms, 18 k-points, bands at 1 k-point, spin-polarised): 56 s on 16 vCPUs (Intel Xeon).", "HSE06 single point, 2 runs (48 atoms, 4 k-points, spin-polarised, cell with vacuum): 2.4 to 3.8 min each on 16 vCPUs (Intel Xeon).", "Together these used 19 vCPU-hours.", "These runs were for 4 cuts of its faces together."]}}